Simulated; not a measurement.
{"formula": "RbBa2Cr2F11", "space_group": "I4/mmm", "property": "refractive index and optical absorption", "method": {"name": "r²SCAN+U by independent particles, moved to HSE06's gap, without excitons, local fields, phonons or spin–orbit coupling", "program": "dft", "known_error": "We have no test on magnets, and in our tests on 54 other crystals with direct gaps over 1.2 eV, it missed the refractive index measured below the gap by 3% on average."}, "notes": ["In a magnet one shift for all transitions is crude, and those within an ion's own shell, which colour many such crystals, are missing.", "The onsets share the error of HSE06's gap. In our tests on 44 magnetic insulators of 3d metals, HSE06 missed the measured gap, mostly an edge of absorption, by 0.7 eV on average, and was usually too wide.", "Coordinates of k are in the reciprocal axes of the conventional cell.", "The remaining notes are on the crystal's structure and ground state.", "In our tests on five chlorides and bromides, the gap in r²SCAN with a U was up to 1.5 eV too narrow. We have tested no fluoride, whose gap may be several eV too narrow.", "r²SCAN+U can choose the wrong magnetic order, or give one to a crystal that really has none."], "structure": {"cell": {"a": 5.927, "c": 15.257}, "sites": [["Rb", "2a", 0, 0, 0], ["Ba", "4d", 0, 0.5, 0.25], ["Cr", "4e", 0, 0, 0.3756], ["F", "2b", 0, 0, 0.5], ["F", "4e", 0, 0, 0.2509], ["F", "16m", 0.2276, 0.2276, 0.368]], "relaxed_in": "r²SCAN+U (U = 1 eV on Cr)", "starting_structure": "a calculated one, made by putting other elements into a structure from the Materials Project or the Crystallography Open Database and relaxing it with the learned potential PET-OMat"}, "values": {"refractive_index_at_long_wavelengths": 1.49, "electronic_permittivity": 2.22, "refractive_index_at_589_nm": 1.5, "refractive_index_at_589_nm_by_polarisation": {"across c": 1.5, "along c": 1.49}, "birefringence_at_long_wavelengths": 0.006, "birefringence_at_589_nm": 0.006, "abbe_number": 79, "onset_of_direct_absorption_at_1_per_μm_eV": 6.88, "onset_above_band_gap_eV": 0.99, "onset_of_direct_absorption_at_10_per_μm_eV": 6.91, "direct_absorption_at_589_nm_per_μm": 0, "efficiency_of_an_ideal_solar_cell_0.5_μm_thick_by_direct_absorption_percent": 0.0}, "ground_state": {"method": "r²SCAN+U", "program": "dft", "energy_above_hull_meV_per_atom": 1, "magnetic_order": "antiferromagnetic"}, "notes_on_the_results": {"notes": ["Every transition is moved up by 1.78 eV, which makes the least direct gap 5.96 eV, as in HSE06. The band gap in HSE06 is 5.88 eV, and without phonons nothing is absorbed between the two.", "The transition across r²SCAN+U's least direct gap, at the zone-boundary point k = (0, 0, 1), is forbidden or nearly so: its Kane energy 2|p|²/m is under 0.01 eV. No transition at that point up to 3.0 eV higher has a mean Kane energy of 1 eV.", "Direct absorption that is under 1 per μm, but can still matter in a thick piece, begins at the least direct gap of 5.96 eV.", "The polarisations' onsets lie close together: their spread, from where one reaches 1 per μm to where all do, is 0.06 eV.", "Up to 13 eV, the mean ε₂, smoothed by 0.1 eV, has peaks of 0.29 at 6.9 eV, 1.3 at 8.8 eV, 2.2 at 10.0 eV and 1.8 at 11.9 eV."]}, "run_times": {"this_property": ["HSE06 single point with band energies (16 atoms, 32 k-points, bands at 3 k-points, spin-polarised): 96 s on 16 vCPUs (AMD EPYC).", "r²SCAN+U single point with independent-particle optics (16 atoms, 147 k-points, 142 bands, k·p interpolation between the k-points, spin-polarised): 2.3 min on 4 vCPUs (Intel Xeon).", "r²SCAN+U single point with independent-particle optics (16 atoms, 147 k-points, 1 k-point for the optics, 51 empty bands, spin-polarised): 97 s on 4 vCPUs (Intel Xeon).", "Together these used 41 vCPU-minutes."]}}